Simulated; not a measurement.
{"formula": "Cu3Cr2O8", "space_group": "P-1", "property": "Bader charges", "method": {"name": "r²SCAN+U (U = 3 eV on Cu and 1 eV on Cr), with Bader's analysis of the density", "program": "our DFT code", "known_error": "In our tests on over 100 crystals, our DFT code's and VASP's mean charges of an element differed by 0.01 e in the median, and by about 0.3 e at most, in perchlorates, where our DFT code's match a calculation with all the electrons."}, "notes": ["Sites are numbered by element in the order of the structure's list, and are given only where an element's atoms differ by 0.05 e or more.", "A Bader charge is not an oxidation state: in a salt it's usually smaller, and in an alloy it also counts how the atoms share the space.", "Our own script averages the atoms' charges, and gives any maximum of the density on a bond between two like atoms of a non-metal or metalloid to those atoms.", "The remaining notes are on the crystal's structure and ground state.", "In our tests on ten oxides and oxychlorides of divalent Cu, the gap in r²SCAN with a U missed measured ones by 0.4 eV on average, and was from 1.0 too narrow to 0.4 too wide.", "r²SCAN+U can choose the wrong magnetic order, or give one to a crystal that really has none."], "values": {"mean_charges_e": {"Cu": 1.24, "Cr": 2.12, "O": -1.0}, "charges_of_unlike_sites_e": {"Cu1": 1.19, "Cu2": 1.27, "O1": -0.89, "O2": -1.04, "O3": -1.02, "O4": -1.03}, "mean_basin_volumes_Å3": {"Cu": 10.5, "Cr": 7.3, "O": 13.4}}, "structure": {"cell": {"a": 5.109, "b": 5.332, "c": 6.427, "alpha": 71.22, "beta": 89.05, "gamma": 68.64}, "sites": [["Cu", "1a", 0, 0, 0], ["Cu", "2i", 0.2892, 0.2226, 0.3116], ["Cr", "2i", 0.3606, 0.3607, 0.7801], ["O", "2i", 0.1273, 0.6861, 0.6712], ["O", "2i", 0.2371, 0.2059, 0.0199], ["O", "2i", 0.3124, 0.6404, 0.1738], ["O", "2i", 0.3746, 0.1559, 0.6182]], "relaxed_in": "r²SCAN+U (U = 3 eV on Cu and 1 eV on Cr)", "starting_structure": "a calculated one from the Open Quantum Materials Database"}, "ground_state": {"method": "r²SCAN+U", "program": "our DFT code", "energy_above_hull_meV_per_atom": 57, "magnetic_order": "ferrimagnetic"}, "run_times": {"this_property": ["Our DFT code, r²SCAN+U single point with Bader charges (13 atoms, 576 k-points, spin-polarised): 85 s on 16 vCPUs (AMD EPYC)."]}}